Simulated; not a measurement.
{"formula": "LaPd2Zn9", "space_group": "I4_1/amd", "property": "Bader charges", "method": {"name": "r²SCAN, with Bader's analysis of the density", "program": "our DFT code", "known_error": "In our tests on over 100 crystals, our DFT code's and VASP's mean charges of an element differed by 0.01 e in the median, and by about 0.3 e at most, in perchlorates, where our DFT code's match a calculation with all the electrons."}, "notes": ["Sites are numbered by element in the order of the structure's list, and are given only where an element's atoms differ by 0.05 e or more.", "A Bader charge is not an oxidation state: in a salt it's usually smaller, and in an alloy it also counts how the atoms share the space.", "Our own script averages the atoms' charges, and gives any maximum of the density on a bond between two like atoms of a non-metal or metalloid to those atoms.", "Electrons between the atoms, as in an electride, count as an atom's unless the density has a maximum there."], "values": {"mean_charges_e": {"La": 1.49, "Pd": -0.83, "Zn": 0.02}, "charges_of_unlike_sites_e": {"Zn1": 0.22, "Zn2": -0.01}, "mean_basin_volumes_Å3": {"La": 22.6, "Pd": 18.9, "Zn": 14.7}}, "structure": {"origin_choice": 2, "cell": {"a": 10.56, "c": 6.893}, "sites": [["La", "4a", 0, 0.75, 0.125], ["Pd", "8d", 0, 0, 0.5], ["Zn", "4b", 0, 0.25, 0.375], ["Zn", "32i", 0.1227, 0.0427, 0.1816]], "relaxed_in": "r²SCAN", "starting_structure": "a calculated one from the Alexandria database"}, "ground_state": {"method": "r²SCAN", "program": "our DFT code", "energy_above_hull_meV_per_atom": 0, "magnetic_order": "none"}, "run_times": {"this_property": ["Our DFT code, r²SCAN single point with Bader charges (24 atoms, 256 k-points): 23 s on 16 vCPUs (AMD EPYC)."]}}